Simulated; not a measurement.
{"series": "Core levels after adsorption of the hydrides of C, N, O and F on bare monoclinic ZrO₂(-111)", "what_changes": "the element", "about": "These values are gathered from the members' own records, and the series may have further members that aren't given here. A pair of members is compared in the methods that have both. The methods disagree on it if two put it in opposite orders, each by more than any stated margin, and it's otherwise too close to tell if one is within that margin. Signs are counted likewise. A percentage is null where the mean size is within the margin. Agreement between methods doesn't show that they're right.", "quantities": [{"quantity": "shift of the named atom's line from the free molecule's, in eV", "methods_and_checks": ["Plane-wave PAW DFT in VASP 6.6.1, as the difference of total energies with and without a core hole, corrected on a surface for the hole's periodic images. Each functional takes the same structure, which r²SCAN+rVV10 in our DFT code relaxed, mostly from a learned potential's proposal. Each element's binding energies are tied to one measured line, so the functionals' agreement on their size shows little, and it's their changes between members that test them. The runs have a frozen core, and on our test molecules r²SCAN's 2p shifts of Al, Si, P and S were on average 6 to 7% larger than all-electron PySCF's, by up to 0.6 eV, and some metals' were off by as large a share or more. A small shift whose initial- and final-state parts nearly cancel can be off by a larger one. A member with unlike atoms of an element gives the sort that its note names. Unless the quantity names an element, that atom can be of another element from one member to the next, as the one that binds comes first. Outside metals each face has its own zero, its vacuum level, so a change of binding energy between faces includes that of their potentials, and spectra wouldn't show it as it stands. Members can differ in their site and coverage, and their own records have the known errors."], "members": [{"member": "NH3", "note": "1s of N in NH3, bonded to 3 H, and to Zr of the surface; counted from free NH3's N bonded to 3 H; its sort is unchecked against measurements", "r²SCAN": -0.04, "HSE06": 0.02, "PBEsol": -0.1}, {"member": "H2O", "note": "1s of O in H2O, bonded to 2 H, and to Zr of the surface; counted from free H2O's O bonded to 2 H; its sort is unchecked against measurements", "r²SCAN": -1.7, "HSE06": -1.69, "PBEsol": -1.74}, {"member": "HF", "note": "1s of F in HF, bonded to H, and to Zr of the surface; counted from free HF's F bonded to H; its sort is unchecked against measurements", "r²SCAN": -3.31, "HSE06": -3.34, "PBEsol": -3.36}], "agreement": {"margin": 0.1, "all methods": {"on_each_member's_sign": {"agree": 2, "disagree": 0, "too_close_to_tell": 1}, "on_each_pair's_order": {"agree": 3, "disagree": 0}}, "HSE06 against r²SCAN": {"on_each_member's_sign": {"agree": 2, "disagree": 0, "too_close_to_tell": 1}, "on_each_pair's_order": {"agree": 3, "disagree": 0}, "mean_difference": 0.0133, "mean_absolute_difference_as_percent_of_the_mean_size": 2.0, "mean_absolute_difference_in_changes_between_members_as_percent_of_their_mean_size": 2.8}, "PBEsol against r²SCAN": {"on_each_member's_sign": {"agree": 2, "disagree": 0, "too_close_to_tell": 1}, "on_each_pair's_order": {"agree": 3, "disagree": 0}, "mean_difference": -0.05, "mean_absolute_difference_as_percent_of_the_mean_size": 3.0, "mean_absolute_difference_in_changes_between_members_as_percent_of_their_mean_size": 0.6}}}, {"quantity": "shift from the substrate's own line, of a surface atom that the species has changed, in eV", "methods_and_checks": ["Plane-wave PAW DFT in VASP 6.6.1, as the difference of total energies with and without a core hole, corrected on a surface for the hole's periodic images. Each functional takes the same structure, which r²SCAN+rVV10 in our DFT code relaxed, mostly from a learned potential's proposal. Each element's binding energies are tied to one measured line, so the functionals' agreement on their size shows little, and it's their changes between members that test them. The runs have a frozen core, and on our test molecules r²SCAN's 2p shifts of Al, Si, P and S were on average 6 to 7% larger than all-electron PySCF's, by up to 0.6 eV, and some metals' were off by as large a share or more. A small shift whose initial- and final-state parts nearly cancel can be off by a larger one. A member with unlike atoms of an element gives the sort that its note names. Unless the quantity names an element, that atom can be of another element from one member to the next, as the one that binds comes first. Outside metals each face has its own zero, its vacuum level, so a change of binding energy between faces includes that of their potentials, and spectra wouldn't show it as it stands. Members can differ in their site and coverage, and their own records have the known errors."], "members": [{"member": "NH3", "note": "3d5/2 of surface Zr bonded to 6 O, and to N of the species; its sort is unchecked against measurements", "r²SCAN": 0.19, "HSE06": 0.2, "PBEsol": 0.16}, {"member": "H2O", "note": "3d5/2 of surface Zr bonded to 6 O, and to O of the species; its sort is unchecked against measurements", "r²SCAN": 0.08, "HSE06": 0.09, "PBEsol": 0.07}, {"member": "HF", "note": "3d5/2 of surface Zr bonded to 6 O, and to F of the species; its sort is unchecked against measurements", "r²SCAN": 0.08, "HSE06": 0.09, "PBEsol": 0.08}], "agreement": {"margin": 0.1, "all methods": {"on_each_member's_sign": {"agree": 1, "disagree": 0, "too_close_to_tell": 2}, "on_each_pair's_order": {"agree": 0, "disagree": 0, "too_close_to_tell": 3}}, "HSE06 against r²SCAN": {"on_each_member's_sign": {"agree": 1, "disagree": 0, "too_close_to_tell": 2}, "on_each_pair's_order": {"agree": 2, "disagree": 0, "too_close_to_tell": 1}, "mean_difference": 0.01, "mean_absolute_difference_as_percent_of_the_mean_size": 8.6, "mean_absolute_difference_in_changes_between_members_as_percent_of_their_mean_size": null}, "PBEsol against r²SCAN": {"on_each_member's_sign": {"agree": 1, "disagree": 0, "too_close_to_tell": 2}, "on_each_pair's_order": {"agree": 0, "disagree": 0, "too_close_to_tell": 3}, "mean_difference": -0.0133, "mean_absolute_difference_as_percent_of_the_mean_size": 11.4, "mean_absolute_difference_in_changes_between_members_as_percent_of_their_mean_size": null}}}]}